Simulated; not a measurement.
{"formula": "CsZn2Br5", "space_group": "P2_1/m", "property": "electric field gradients and quadrupole couplings", "method": {"name": "r²SCAN+rVV10", "program": "dft", "known_error": "In our tests on 74 crystals, 83 quadrupole couplings of various elements lay typically 10% from the measured ones, and within 25% four times in five, though small ones can be far off."}, "notes": ["The gradients are for atoms at rest. Vzz is the tensor's principal value of largest size. A coupling is the size of eQVzz/h, for the isotope's tabulated quadrupole moment Q (Stone, IAEA, INDC(NDS)-0833, 2021). A site's number counts its element's sites in the structure's order.", "The remaining notes are on the crystal's structure and ground state.", "The gap of a halide in r²SCAN+rVV10 is typically 25 to 35% too narrow, by our tests."], "values": {"sites": {"Cs": {"Vzz_1e21_V_per_m2": 4.34, "asymmetry": 0.69, "isotope": "133Cs", "quadrupole_coupling_size_MHz": 0.36, "highest_NQR_line_MHz": 0.073}, "Zn1": {"Vzz_1e21_V_per_m2": 10.7, "asymmetry": 0.71, "isotope": "67Zn", "quadrupole_coupling_size_MHz": 31.5, "highest_NQR_line_MHz": 8.73}, "Zn2": {"Vzz_1e21_V_per_m2": -11.1, "asymmetry": 0.61, "isotope": "67Zn", "quadrupole_coupling_size_MHz": 32.7, "highest_NQR_line_MHz": 9.24}, "Br1": {"Vzz_1e21_V_per_m2": 32.3, "asymmetry": 0.01, "Vzz_axis": "towards a neighbouring Zn", "isotope": "79Br", "quadrupole_coupling_size_MHz": 241, "highest_NQR_line_MHz": 120}, "Br2": {"Vzz_1e21_V_per_m2": 31.7, "asymmetry": 0.01, "Vzz_axis": "towards a neighbouring Zn", "isotope": "79Br", "quadrupole_coupling_size_MHz": 237, "highest_NQR_line_MHz": 118}, "Br3": {"Vzz_1e21_V_per_m2": 22.8, "asymmetry": 0.65, "Vzz_axis": "towards a neighbouring Zn", "isotope": "79Br", "quadrupole_coupling_size_MHz": 170, "highest_NQR_line_MHz": 90.9}, "Br4": {"Vzz_1e21_V_per_m2": 15.1, "asymmetry": 0.1, "Vzz_axis": "at 23° to its shortest bond (to Zn)", "isotope": "79Br", "quadrupole_coupling_size_MHz": 113, "highest_NQR_line_MHz": 56.5}, "Br5": {"Vzz_1e21_V_per_m2": 32.1, "asymmetry": 0.05, "Vzz_axis": "towards a neighbouring Zn", "isotope": "79Br", "quadrupole_coupling_size_MHz": 239, "highest_NQR_line_MHz": 120}}}, "structure": {"cell": {"a": 8.05, "b": 6.004, "c": 11.215, "beta": 109.36}, "sites": [["Cs", "2e", 0.0219, 0.25, 0.267], ["Zn", "2e", 0.3812, 0.25, 0.0487], ["Zn", "2e", 0.4623, 0.25, 0.6929], ["Br", "2e", 0.0862, 0.25, 0.9382], ["Br", "2e", 0.16, 0.25, 0.6116], ["Br", "2e", 0.5254, 0.25, 0.2673], ["Br", "2e", 0.5957, 0.25, 0.9375], ["Br", "2e", 0.6947, 0.25, 0.6175]], "relaxed_in": "r²SCAN+rVV10", "starting_structure": "a guess, made by putting other elements into another crystal's structure, and relaxing or resizing it with learned potentials"}, "ground_state": {"method": "r²SCAN+rVV10", "program": "dft", "energy_above_hull_meV_per_atom": 49, "magnetic_order": "none"}, "notes_on_the_results": {"notes": ["By Löwdin's projections, Br1's p orbital along the axis of Vzz holds 1.70 electrons, and the two across it 1.91 each on average; Br2's p orbital along the axis of Vzz holds 1.70 electrons, and the two across it 1.91 each on average; Br5's p orbital along the axis of Vzz holds 1.70 electrons, and the two across it 1.93 each on average. These counts move charge from anions to cations, so they compare only between sites with like neighbours, and to about 0.03 electron. In our tests such counts followed large changes of a gradient, but not always those of about 10%."]}, "run_times": {"this_property": ["r²SCAN+rVV10 single point with electric field gradients (16 atoms, 72 k-points): 29 s on 16 vCPUs (Intel Xeon).", "r²SCAN+rVV10 single point (16 atoms, 72 k-points): 26 s on 16 vCPUs (Intel Xeon).", "Together these used 15 vCPU-minutes."]}}